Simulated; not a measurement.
{"property": "local vibrational modes of a defect", "host": "bulk 2H-WS₂", "formula": "WS2", "defect": "C on a site of S paired with a vacancy of S", "symbol": "C_S–v_S", "charge": "0", "space_group_of_the_host": "P6_3/mmc", "series": ["Local modes of C on a site of S paired with another defect, in bulk 2H-WS₂", "Local modes of C_S–v_S in bulk 2H-WS₂, by charge", "Local modes of C_S–v_S(0) across hosts"], "method": "Every value is calculated by DFT, and not measured, in the plane-wave PAW program VASP 6.6.1, and is in the meta-GGA r²SCAN unless it's under another method's name. The cell has 72 sites, on the measured lattice (Schutte et al., Journal of Solid State Chemistry, 1987, doi:10.1016/0022-4596(87)90057-0), with one mean-value k-point, a cutoff of 500 eV and the PAW files C_GW_new, S_GW and W_sv_GW. Each run began with a rough one in PBEsol. The form and spin that it starts from were the lowest at this charge in HSE06, in a search of many sites, shapes and spins in our DFT code, on an earlier build, in which this charge is stable for some Fermi levels. That leaves out states whose carrier spreads into the host's bands. Such a search misses a lower form in about 4% of cases. r²SCAN relaxed that start, and moved the light atom (C#1) by ±0.02 Å along three axes. The other force constants began as the perfect supercell's in r²SCAN, with guessed springs for new bonds. Those that a local mode needs were then calculated, by further moves along it, until at least 95% of it lay along calculated moves. That analysis is by our own code. To compare methods, the screened hybrid HSE06 and the GGAs PBEsol and RPBE were each set to relax the defect in that cell, and to move it there along the highest of those modes, up to three (only the highest of a degenerate set), allowing for a small change in their shape. All keep that one lattice. Each method's own would change its values. There is no dispersion term, spin–orbit coupling, temperature or zero-point expansion of the lattice.", "lab_check": "For modes of heavier atoms, r²SCAN passed a check against 45 measured lines in semiconductors, with none in an oxide. It found no mode for one. Its harmonic values of the rest were 2.0% off on average and 9% at worst, and its changes between defects in one host were 8% off, with the right sign in 269 of the 270 that were over 3%. HSE06 was about 2% off, and PBEsol and RPBE 3 to 4% too low. Over both H and heavier atoms, 45 isotope shifts were 4.6% off. Most of the measured lines were read in abstracts, reviews and tables, and no mode in a gap of the host's bands was among them.", "known_error": "In 95 defects in oxides, nitrides and other crystals with wide gaps, a cell of about twice this size changed local modes by 0.5% on average and 2.6% at most, but for one that relaxed otherwise. A 2×2×2 k-mesh changed those of about 120 defects by 0.2% on average and 3% at most. Harder PAW files at 950 eV changed 115 defects' modes by 0.5% on average and 7% at most. Moving every atom changed three defects' by at most 0.2%. A mode near a band's edge can count as local in one cell and not in another, and one can be missed if it's weakly localised, above all in a gap, or if it lies mostly on a displaced neighbour. Under 1,000 cm⁻¹ HSE06's values, which come from its forces, are now and then rough. ", "definitions": "A local mode here lies outside the perfect crystal's phonon bands (over 1% above their top, or in a gap and 2.5% clear of them), and has at least 30% of its kinetic energy on the light atoms and their neighbours. The defect's other atoms may have modes of their own, which are given apart, and only where they were calculated and lie over 2% above the bands. The point group is that of the atoms within about 3 Å of the defect, to 0.05 Å. Modes that it makes degenerate are given as one, at their mean, since the cell's shape and its k-points can split them, and can lower the point group too. Wavenumbers are harmonic unless they're called anharmonic, and are for each element's commonest isotope. Whether a mode shows in infrared absorption or Raman scattering isn't calculated. A light atom's force constants and own wavenumbers are with every other atom held, along its three principal axes, and aren't lines of a spectrum. Its quartiles are those of the wavenumbers among which its kinetic energy along that axis is shared once all atoms move. Inside the host's bands these are rough, since they rest mostly on the perfect crystal's force constants, and are no sharp lines. A small v is a vacancy.", "structure_in_r²SCAN": {"shape": "One C lies 0.83 Å from a 3-fold site of S, with 3 W at 1.96 to 1.97 Å. A 3-fold site of S is empty, 2.30 Å from the C.", "point_group": "C3v", "atoms_Å": {"C#1": "0.000 0.000 0.000", "W#2": "1.582 -0.916 -0.720", "W#3": "-1.583 -0.916 -0.720", "W#4": "-0.002 1.830 -0.721"}, "largest_force_left_eV/Å": 0.009}, "electrons_in_r²SCAN": {"net_spin_μB": 0, "least_gap_within_one_spin_at_the_k_point_eV": 1.1, "energies_of_other_net_spins_above_it_unrelaxed_eV": {"2 μB": 0.98}}, "top_of_the_host's_phonon_bands_in_r²SCAN": "449 cm⁻¹, from the force constants of a perfect cell of 120 sites. Those lack the long-range field of the longest longitudinal optical waves, which may lie higher, or in a gap. Without that field a gap among the optical bands can also close, and a mode in it then isn't listed.", "local_modes": [{"r²SCAN_wavenumber_cm⁻¹": 785, "degeneracy": 2, "split_in_this_cell_into_cm⁻¹": [787, 783], "lies": "75% above the host's phonon bands", "shares_of_its_kinetic_energy": {"C#1": 0.96}, "isotopes_in_r²SCAN": [{"change": "¹³C in place of ¹²C at C#1", "wavenumber_cm⁻¹": 756, "shift_cm⁻¹": -29.7}], "by_method_cm⁻¹": {"r²SCAN": 787, "HSE06": 794, "PBEsol": 768, "RPBE": 763}, "methods'_range_as_%_of_their_mean": 4.0}, {"r²SCAN_wavenumber_cm⁻¹": 556, "degeneracy": 1, "lies": "24% above the host's phonon bands", "shares_of_its_kinetic_energy": {"C#1": 0.87, "W#2": 0.04, "W#4": 0.04, "W#3": 0.04}, "moves_for_a_longest_of_1": {"C#1": "0.00 0.00 1.00", "W#2": "0.04 -0.02 -0.03", "W#3": "-0.04 -0.02 -0.03", "W#4": "0.00 0.04 -0.03"}, "changes_of_bonds_with_those_moves": {"C#1–W#2": 0.42, "C#1–W#3": 0.41, "C#1–W#4": 0.42}, "direction_of_C#1's_move": "0° from the c axis", "isotopes_in_r²SCAN": [{"change": "¹³C in place of ¹²C at C#1", "wavenumber_cm⁻¹": 537, "shift_cm⁻¹": -18.9}], "by_method_cm⁻¹": {"r²SCAN": 556, "HSE06": 562, "PBEsol": 558, "RPBE": 564}, "methods'_range_as_%_of_their_mean": 1.3}], "light_atoms_in_r²SCAN": [{"atom": "C#1", "neighbours_Å": {"W#2": 1.965, "W#3": 1.966, "W#4": 1.967}, "principal_axes": [{"axis": "-0.97 0.22 0.00", "force_constant_eV/Å²": 26.3, "own_wavenumber_cm⁻¹": 773, "quartiles_cm⁻¹": [790, 790, 790]}, {"axis": "0.22 0.97 0.00", "force_constant_eV/Å²": 26.1, "own_wavenumber_cm⁻¹": 768, "quartiles_cm⁻¹": [780, 780, 780]}, {"axis": "0.00 0.00 1.00", "force_constant_eV/Å²": 12.2, "own_wavenumber_cm⁻¹": 526, "quartiles_cm⁻¹": [560, 560, 560]}]}], "bonds_by_method_Å": {"mean from C#1 to W#2, W#3 and W#4": {"r²SCAN": 1.966, "HSE06": 1.962, "PBEsol": 1.971, "RPBE": 1.977}}, "host_crystal": {"primitive_cell_Å": ["3.1530 0.0000 0.0000", "-1.5765 2.7306 0.0000", "0.0000 0.0000 12.3230"], "supercell_matrices": {"72 sites": [[-2, 2, 0], [-4, -2, 0], [1, 0, 1]]}}, "run_times": ["r²SCAN relaxation, force constants and local modes, in VASP, in the small cell (71 atoms): 2,212 s on 16 vCPUs (AMD EPYC).", "HSE06 relaxation and displacements, in VASP, in the small cell (71 atoms): 2,789 s on 32 vCPUs (Intel Xeon).", "PBEsol relaxation and displacements, in VASP, in the small cell (71 atoms): 420 s on 16 vCPUs (Intel Xeon).", "RPBE relaxation and displacements, in VASP, in the small cell (71 atoms): 354 s on 16 vCPUs (Intel Xeon).", "r²SCAN single point at another spin, in VASP, in the small cell (71 atoms): 253 s on 16 vCPUs (AMD EPYC)."]}